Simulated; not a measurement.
{"formula": "FePd3", "space_group": "P6_3/mmc", "property": "orbital make-up of the electronic states", "method": {"name": "r²SCAN, with Löwdin's projections of the states", "program": "our DFT code", "known_error": "In our tests on 61 crystals, our DFT code and VASP agreed within 0.05 eV on a centre and 1 point on a share nine times in ten, but another choice of orbitals often changes a share by 10 to 60% of itself, and typically moves a centre by 0.1 eV, or by 0.3 for an early metal's d and 0.7 for a metal's p."}, "notes": ["Our DFT code projects the states on free atoms' orbitals, made orthogonal by Löwdin's method, and our own script averages over energy, so counts and shares are approximate.", "A shell's centre is the mean energy of the middle 80% of its filled states, over all its element's atoms, and its marks are the means around their 10% and 90% points. Its count includes its share of the bonds, so a formally empty shell has one too.", "Energies are from the Fermi level, and states are counted down to −12 eV. A shell may have gaps between its marks, so its centre is a mean and needn't be a level. Weight in a distant band can pull a mark far out, and the centre too.", "Densities of states are of both spins, and are converged to about 5%, except beside narrow peaks and in dips. Those at the Fermi level are averaged over about 0.1 eV, so beside a steep edge they take in its tail.", "The rest of the states lies in shells that aren't named, such as most elements' outer s, or in no orbital, as between the atoms. Most metals' empty p shells aren't projected on, so their neighbours' counts and shares take in part of that weight.", "The remaining notes are on the crystal's structure and ground state.", "r²SCAN puts the magnetic metals Cr, Fe and Co too low in energy beside many of their compounds, so one that has been made can seem unstable, most of all where that element is among its competing phases.", "r²SCAN can give a metal moments that are too large, or that the real one lacks, and can choose the wrong order."], "caution": "The crystal's structure or ground state is in some doubt; see the notes after the results.", "structure": {"cell": {"a": 5.496, "c": 4.402}, "sites": [["Fe", "2c", "1/3", "2/3", 0.25], ["Pd", "6h", 0.831, 0.662, 0.25]], "relaxed_in": "r²SCAN", "starting_structure": "a calculated one from the Alexandria database"}, "values": {"filled_shells": {"Fe 3d": {"electrons_per_atom": 6.3, "centre_eV": -3.97, "lower_mark_eV": -5.5, "upper_mark_eV": -1.2}, "Pd 4d": {"electrons_per_atom": 9.4, "centre_eV": -2.89, "lower_mark_eV": -5.0, "upper_mark_eV": -0.9}}, "states_at_the_fermi_level_per_eV_per_atom": 0.45, "mean_states_per_eV_per_atom_in_ranges_from_the_fermi_level": {"−1.5 to 0 eV": 1.27, "−0.3 to 0 eV": 0.75, "0 to 0.3 eV": 0.24, "0 to 1.5 eV": 0.87}, "shares_at_the_fermi_level_percent": {"Pd 4d": 70, "Fe 3d": 10, "the rest": 20}, "states_at_the_fermi_level_per_eV_per_atom_of_its_element": {"Fe 3d": 0.17, "Pd 4d": 0.42}}, "ground_state": {"method": "r²SCAN", "program": "our DFT code", "energy_above_hull_meV_per_atom": 10, "magnetic_order": "ferromagnetic"}, "notes_on_the_results": {"notes": ["Within 1.5 eV of the Fermi level the density of states, per eV and atom and averaged over about 0.1 eV, is highest (2.15) at −1.25 eV. Within 1.5 eV of the Fermi level it is lowest (0.22) at +0.15 eV.", "The remaining notes are on the crystal's structure and ground state.", "Another structure of this formula, one from the Materials Project in space group Pm-3m, lies 8 meV per atom below the crystal."]}, "run_times": {"this_property": ["Our DFT code, r²SCAN single point with density of states (8 atoms, 8×8×8 k-mesh, 2,940-point k-mesh for the density of states, spin-polarised): 27 s on 16 vCPUs (AMD EPYC)."]}}